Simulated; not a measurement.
{"formula": "Y3Co2Sn4", "space_group": "C2/m", "property": "relaxed structure and formation energy", "method": {"name": "r²SCAN", "program": "dft", "known_error": "On magnetic metals in our tests, it missed measured formation enthalpies by 0.08 eV per atom and volumes by 2% on average. Its competing phases and elements may have used any of our builds. Put on one zero, their energies agreed within 0.13 meV per atom in nine of ten, but about one magnetic run in fifty ended in another state."}, "notes": ["A learned potential took the relaxation's first steps, and DFT finished it. No distortion of lower symmetry was looked for, except any that an order of spins or orbitals brings, so the crystal may be unstable against one.", "The values with spin–orbit coupling rest on a further run, with no atom moved and the spins started along c. All the others leave it out.", "The hull is built from a list of measured and predicted phases of these elements, in the same method. Most of those were relaxed by a learned potential and then loosely by DFT, which in a few left the potential's cell as it was.", "In our tests the cohesive energies of 22 transition metals missed by 0.4 eV per atom on average, and a compound carries its elements' errors in proportion.", "The states at the Fermi level are averaged over about 0.1 eV.", "A label such as Y1 counts that element's sites, in the structure's order.", "The formation energy is relative to hcp Y (ferromagnetic in r²SCAN, unlike the real metal; the moments lower that metal by about 40 meV per Y atom), ferromagnetic fcc Co (lower in r²SCAN than its usual form) and grey Sn.", "Our list of phases has no other structure of this formula, so none was compared.", "r²SCAN puts the magnetic metals Cr, Fe and Co too low in energy beside many of their compounds, so one that has been made can seem unstable, most of all where that element is among its competing phases. In our tests, the formation energies of CoSb, Co₂P, Zr₂Co, HfCo₂, FeGe, FeSi and Cr₃Si lay about 0.1 to 0.2 eV per atom above measured ones, but those of Pt's alloys with Cr or Fe (CrPt₃, FePt, FePt₃ and Fe₃Pt) lay about as far below. r²SCAN puts grey tin, the reference for Sn, about 0.1 eV per atom too far below white tin, the metal (against the real difference in Mehl et al., arXiv:2010.07168). So a metal's formation energy can be about 0.1 eV too high for each Sn atom, as our fit to measured intermetallics also finds, with a wide scatter. That changes its energy above the hull only where elemental Sn is a competing phase.", "r²SCAN can give a metal moments that are too large, or that the real one lacks, and can choose the wrong order."], "caution": "Some of these results are doubtful; see the notes after them.", "structure": {"cell": {"a": 11.203, "b": 4.472, "c": 8.591, "beta": 107.37}, "sites": [["Y", "2a", 0, 0, 0], ["Y", "4i", 0.3662, 0, 0.3157], ["Co", "4i", 0.3048, 0, 0.6234], ["Sn", "4i", 0.088, 0, 0.3917], ["Sn", "4i", 0.297, 0, 0.9197]], "relaxed_in": "r²SCAN", "before_relaxation": {"source": "a calculated one from the Alexandria database", "space_group": "C2/m", "cell": {"a": 11.239, "b": 4.451, "c": 8.502, "beta": 106.03}, "sites": [["Y", "2a", 0, 0, 0], ["Y", "4i", 0.3706, 0, 0.3137], ["Co", "4i", 0.3011, 0, 0.6123], ["Sn", "4i", 0.091, 0, 0.3907], ["Sn", "4i", 0.2973, 0, 0.9139]]}}, "values": {"formation_energy_eV_per_atom": -0.555, "energy_above_hull_meV_per_atom": 37, "cohesive_energy_eV_per_atom": 4.43, "band_gap_eV": 0.0, "states_at_fermi_level_per_eV_per_atom": 0.46, "unenhanced_sommerfeld_coefficient_mJ_per_K2_per_mol_of_atoms": 1.1, "density_g_per_cm3": 6.95, "volume_Å3_per_atom": 22.82, "magnetic_order": "antiferromagnetic", "kind_of_order_is_decided_in_this_method": true, "net_moment_μB_per_formula_unit": 0.0, "formation_energy_with_spin_orbit_eV_per_atom": -0.556, "band_gap_with_spin_orbit_eV": 0.0, "states_at_fermi_level_with_spin_orbit_per_eV_per_atom": 0.46, "dimensions_of_bonding": 3, "is_polar": false, "nearest_neighbours_Å": {"Co–Sn": 2.56, "Y–Co": 2.92, "Y–Sn": 3.12}, "neighbours": {"Y1": "8 Sn (4 at 3.12, 2 at 3.21 and 2 at 3.59 Å)", "Y2": "4 Co (1 at 2.92, 2 at 3.09 and 1 at 3.56 Å), 8 Sn at 3.20 to 3.37 Å and 1 Y at 3.65 Å", "Co": "4 Sn (2 at 2.56, 1 at 2.57 and 1 at 2.64 Å), 4 Y (1 at 2.92, 2 at 3.09 and 1 at 3.56 Å) and 2 Co at 3.07 Å", "Sn1": "3 Co (2 at 2.56 and 1 at 2.64 Å), 1 Sn at 3.09 Å and 6 Y at 3.21 to 3.37 Å", "Sn2": "1 Co at 2.57 Å, 2 Sn at 2.98 Å and 6 Y at 3.12 to 3.59 Å"}, "lowest_mixture_of_other_formulas": [{"formula": "YSn", "space_group": "Cmcm", "share_of_atoms": 0.444, "formation_energy_eV_per_atom": -0.853, "structure_is_by_analogy": true}, {"formula": "YSn2", "space_group": "Cmcm", "share_of_atoms": 0.333, "formation_energy_eV_per_atom": -0.639, "structure_is_from": "the Materials Project"}, {"formula": "Co", "share_of_atoms": 0.222}], "energy_above_that_mixture_meV_per_atom": 37}, "notes_on_the_results": {"notes": ["The relaxed crystal is itself among the listed phases, one from Alexandria.", "In its magnetic order, a distortion shifts atoms by up to 0.02 Å, which is averaged out in the structure that is given."]}, "run_times": {"relaxation_and_ground_state": ["The learned potential PET-OMat, first guess at the structure, which DFT may not use (9 atoms): 15 s on 4 vCPUs (AMD EPYC).", "r²SCAN single point (9 atoms, 50 k-points, spin-polarised): 15 s on 4 vCPUs (AMD EPYC).", "r²SCAN relaxation, 2 runs (spin-polarised): 30 s (9 atoms, 200 k-points, 7 steps) and 55 s (18 atoms, 100 k-points, 6 steps) on 16 vCPUs (AMD EPYC).", "r²SCAN single point (9 atoms, 240 k-points, light settings): 16 s on 4 vCPUs (AMD EPYC).", "r²SCAN single point, 17 runs (spin-polarised): from 11 s (9 atoms, 240 k-points, light settings) to 66 s (18 atoms, 240 k-points) on 16 vCPUs (AMD EPYC), summing to 7.3 min.", "r²SCAN single point with band energies (18 atoms, 240 k-points, bands at 346 k-points, spin-polarised): 2.0 min on 16 vCPUs (AMD EPYC).", "r²SCAN single point with density of states (18 atoms, 60 k-points, 480-point k-mesh for the density of states, spin-polarised): 47 s on 16 vCPUs (AMD EPYC).", "r²SCAN+SOC single point with density of states (18 atoms, 60 k-points, 480-point k-mesh for the density of states): 4.4 min on 16 vCPUs (AMD EPYC).", "Together these used 4.3 vCPU-hours."]}}